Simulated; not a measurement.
{"title": "SnH₄(g) → SnH₃* + H*, at the two atoms of one dimer (bare Si and bare Si) on Si(001)-2×1", "sort": "dissociative adsorption", "process": "epitaxy on Si from the vapour, or its doping, pretreatment or contamination", "equation": "SnH₄(g) → SnH₃* + H*", "surface": "Si(001)-2×1: rows of dimers, eight to a cell. It is clean. The site is the two atoms of one dimer (Si and Si), which are bare. In the equation, * marks a group on the surface.", "molecules": ["stannane"], "series": [{"series": "dissociative adsorption, as the reaction changes (crystal: Si; face: (001)-2×1; cover of the other sites: none; at the two atoms of one dimer (bare Si and bare Si))", "what_changes": "the reaction", "here": "SnH₄(g) → SnH₃* + H*"}, {"series": "dissociative adsorption, as the crystal changes (reaction: SnH₄(g) → SnH₃* + H*; face: (001)-2×1; cover of the other sites: none; site: the two atoms of one dimer)", "what_changes": "the crystal", "here": "Si, at the two atoms of one dimer (bare Si and bare Si)"}, {"series": "dissociative adsorption, as the face changes (reaction: SnH₄(g) → SnH₃* + H*; crystal: Si; cover of the other sites: none)", "what_changes": "the face", "here": "(001)-2×1, at the two atoms of one dimer (bare Si and bare Si)"}, {"series": "dissociative adsorption, as the cover of the other sites changes (reaction: SnH₄(g) → SnH₃* + H*; crystal: Si; face: (001)-2×1; at the two atoms of one dimer (bare Si and bare Si))", "what_changes": "the cover of the other sites", "here": "none"}, {"series": "dissociative adsorption, as the site changes (reaction: SnH₄(g) → SnH₃* + H*; crystal: Si; face: (001)-2×1; cover of the other sites: none)", "what_changes": "the site", "here": "at the two atoms of one dimer (bare Si and bare Si)"}, {"series": "dissociative adsorption, as the site's atoms change (reaction: SnH₄(g) → SnH₃* + H*; crystal: Si; face: (001)-2×1; cover of the other sites: none; site: the two atoms of one dimer)", "what_changes": "the site's atoms", "here": "at the two atoms of one dimer (bare Si and bare Si)"}], "method": {"slab": "The slab has 7 atomic layers, and was built at the bulk's r²SCAN+rVV10 lattice constants. Its lowest two layers are held, as is the underside's ending of H. The top's reconstruction and cover were chosen, and weren't tested against others. For this record DFT relaxed all but the 64 held atoms of the slab's 144 (Si₁₁₂H₃₂), in a periodic cell of 15.37 by 15.37 Å at 90° (2.36 nm²) that is 25 Å high.", "dft": "Plane-wave PAW DFT in our DFT code, with a cutoff of 510 eV (around which the plane waves fade out), the single k-point (0.25, 0.25), Gaussian smearing of 0.02 eV and a dipole correction. Each gas is one molecule in a box, at the same cutoff. Structures were converged on r²SCAN+rVV10's own forces, to 0.03 eV/Å unless a doubt says otherwise, by our optimiser, in which a learned potential only chooses the next point. Each energy is then a single point with a search for lower electronic states, magnetic ones included. The values in HSE06-D3(BJ), rev-vdW-DF2 and RPBE are such single points on r²SCAN+rVV10's structures, and not those methods' own minima or saddles. RPBE has no dispersion term, so can put a state that dispersion binds, as it does a large adsorbed molecule, far too high.", "search": "Paths were searched with the potential PET-MAD (PET-MAD-S 1.6, learned from r²SCAN without spin), with D3(BJ) added. From 2 choices of reacting atoms it relaxed 202 poses with the bonds half made, tried to climb from 18 of them to saddles, and drove the bonds from 36 other starts, and found 13 paths, repeats included. Some of those tries were on this slab with its other bare atoms of group IV capped by H, since the potential can let them catch the fragments. A saddle from there was only a first guess on the bare slab. One of the lowest paths was then tried in DFT. Each saddle has a negative curvature in DFT, and was followed down on both sides. A lower path, or another reaction altogether, may exist. Any barrier between the gas and the path's start wasn't searched for in DFT.", "zero_point_terms": "They are harmonic, from the vibrations of 11 atoms at and around the reacting bonds, with all the others held. Each is for r²SCAN+rVV10's own states, and needn't suit a method whose value is between others.", "warnings": "The optimiser's points go through the program's interface for dynamics, which can warn of a trajectory's energy whenever the search jumps to an unrelated structure. A real change of electronic state at a given structure shows against its single point, and is then listed as a doubt."}, "known_errors": ["This sort of step missed our check against measurements. Against 3 measured activation energies of hydrides' and HCl's sticking on Si(001) and Ge(001), with zero-point terms added and the lowest of our mechanisms for each, r²SCAN+rVV10 was off by 0.33 eV on average (98% of their mean size), and too low in each. On the same structures the error was 0.26 eV (77%) in HSE06-D3(BJ), 0.21 eV (62%) in rev-vdW-DF2, 0.19 eV (57%) in RPBE. An apparent activation energy of sticking is only a rough measure of the saddle's energy from the gas.", "In 94 random steps of this kind, a second search with two to four times the tries found a path more than 0.1 eV lower, or one with no barrier, in 6, where barriers averaged 1.0 eV. Six slower ones hadn't ended, and neither search can find a mechanism that wasn't among its routes.", "On our structures, mostly of non-metals, VASP's single points repeated 133 of r²SCAN+rVV10's barriers to 0.008 eV on average (1% of their mean size), and 159 reaction energies to 0.012 eV (1%). A finer k-mesh moved such values by under 0.01 eV on average (under 1%), and by 0.17 eV at most.", "Energies are electronic ones, extrapolated to no smearing, with no zero-point, thermal or entropy terms and no spin–orbit coupling. They hold for this slab and coverage, and the slab's size wasn't varied for this case."], "doubts": ["Some of these results are doubtful; see the notes after them."], "reacting_bonds": {"site_and_mechanism": "SnH₃ goes to a surface Si atom and H to the other", "bonds_to_form": ["Sn145–Si11", "H146–Si12"], "bonds_to_break": ["Sn145–H146"]}, "outcome": "One saddle was found on the path.", "values": [{"quantity": "barrier", "definition": "The energy of the saddle less that of the adsorbed complex. The path itself starts 0.04 eV above the latter, and no barrier between those two was calculated. In RPBE, another of the path's saddles or minima gives a larger value, which is the one given.", "eV": {"r²SCAN+rVV10": 0.05, "HSE06-D3(BJ)": 0.1, "rev-vdW-DF2": 0.1, "RPBE": 0.03}, "agreement": "The slab's 3 methods with dispersion span 0.05 eV.", "zero_point_term_to_add_eV": {"r²SCAN+rVV10": 0.0}}, {"quantity": "saddle's energy from the gas", "definition": "The energy of the saddle less that of the reactants apart. It's negative where the saddle lies below the gas's level.", "eV": {"r²SCAN+rVV10": -0.69, "HSE06-D3(BJ)": -0.79, "rev-vdW-DF2": -0.57, "RPBE": -0.18}, "agreement": "The slab's 3 methods with dispersion agree on the sign, and span 0.22 eV, or 32% of r²SCAN+rVV10's value. RPBE, without dispersion, has the same sign as r²SCAN+rVV10.", "zero_point_term_to_add_eV": {"r²SCAN+rVV10": 0.04}}, {"quantity": "reverse barrier", "definition": "The energy of the saddle less that of the path's end.", "eV": {"r²SCAN+rVV10": 1.91, "HSE06-D3(BJ)": 1.89, "rev-vdW-DF2": 1.79, "RPBE": 1.75}, "agreement": "The slab's 3 methods with dispersion span 0.12 eV, or 6% of r²SCAN+rVV10's value.", "zero_point_term_to_add_eV": {"r²SCAN+rVV10": -0.03}}, {"quantity": "adsorption energy", "definition": "The energy of the adsorbed complex less that of the reactants apart. It's negative where the gas binds, before it reacts. Only places near the reacting sites were searched.", "eV": {"r²SCAN+rVV10": -0.74, "HSE06-D3(BJ)": -0.89, "rev-vdW-DF2": -0.67, "RPBE": -0.08}, "agreement": "The slab's 3 methods with dispersion agree on the sign, and span 0.22 eV, or 30% of r²SCAN+rVV10's value. RPBE, without dispersion, has the same sign as r²SCAN+rVV10.", "zero_point_term_to_add_eV": {"r²SCAN+rVV10": 0.04}}, {"quantity": "reaction energy", "definition": "The energy of the path's end less that of the reactants apart. It's negative where the step releases energy. The product is the minimum in which this path ends, and may not be the lowest.", "eV": {"r²SCAN+rVV10": -2.6, "HSE06-D3(BJ)": -2.69, "rev-vdW-DF2": -2.36, "RPBE": -1.92}, "agreement": "The slab's 3 methods with dispersion agree on the sign, and span 0.33 eV, or 13% of r²SCAN+rVV10's value. RPBE, without dispersion, has the same sign as r²SCAN+rVV10.", "zero_point_term_to_add_eV": {"r²SCAN+rVV10": 0.08}}], "rate_constants": {"about": "log₁₀ of rates in s⁻¹ over one saddle at one site, by harmonic transition-state theory. Each takes its method's energies, and r²SCAN+rVV10's quantum vibrations of the atoms that the zero-point terms cover, with those under 50 cm⁻¹ raised to that. The spread is that of the methods with dispersion. It isn't the whole error, since tunnelling, other paths, anharmonic motion and the other atoms' entropy are left out. None is given where a barrier is too low for the theory, or from a molecule that the method binds by under 3kT. They haven't been checked against measurements, and aren't rates of growth or etching.", "tables": [{"of": "From the gas over the saddle. It's for a free site and an ideal gas at 1 Torr, and holds while adsorbed molecules mostly desorb again. None is given where they would mostly fill the site.", "rates": [{"celsius": 1000, "log10_per_second": {"r²SCAN+rVV10": null, "HSE06-D3(BJ)": null, "rev-vdW-DF2": 4.3, "RPBE": 2.7}}]}, {"of": "From the adsorbed complex over the saddle. The molecule can desorb instead, so this doesn't rank gases by how readily they react. In RPBE another saddle or minimum gives a larger rise, so there the step is probably slower.", "rates": [{"celsius": 400, "log10_per_second": {"r²SCAN+rVV10": 11.6, "HSE06-D3(BJ)": 11.2, "rev-vdW-DF2": 11.2, "RPBE": null}, "spread_in_decades": 0.4}, {"celsius": 600, "log10_per_second": {"r²SCAN+rVV10": 11.6, "HSE06-D3(BJ)": 11.4, "rev-vdW-DF2": 11.3, "RPBE": null}, "spread_in_decades": 0.3}, {"celsius": 800, "log10_per_second": {"r²SCAN+rVV10": 11.7, "HSE06-D3(BJ)": 11.5, "rev-vdW-DF2": 11.5, "RPBE": null}, "spread_in_decades": 0.2}, {"celsius": 1000, "log10_per_second": {"r²SCAN+rVV10": 11.7, "HSE06-D3(BJ)": 11.5, "rev-vdW-DF2": 11.5, "RPBE": null}, "spread_in_decades": 0.2}]}, {"of": "Backwards from the path's end over the saddle.", "rates": [{"celsius": 400, "log10_per_second": {"r²SCAN+rVV10": -1.6, "HSE06-D3(BJ)": -1.5, "rev-vdW-DF2": -0.7, "RPBE": -0.4}, "spread_in_decades": 0.9}, {"celsius": 600, "log10_per_second": {"r²SCAN+rVV10": 1.6, "HSE06-D3(BJ)": 1.7, "rev-vdW-DF2": 2.3, "RPBE": 2.6}, "spread_in_decades": 0.7}, {"celsius": 800, "log10_per_second": {"r²SCAN+rVV10": 3.7, "HSE06-D3(BJ)": 3.7, "rev-vdW-DF2": 4.2, "RPBE": 4.4}, "spread_in_decades": 0.5}, {"celsius": 1000, "log10_per_second": {"r²SCAN+rVV10": 5.1, "HSE06-D3(BJ)": 5.1, "rev-vdW-DF2": 5.5, "RPBE": 5.7}, "spread_in_decades": 0.4}]}]}, "notes": ["HSE06-D3(BJ)'s values are less sure, since the program warned of the surface before the step, the path's start, the saddle, the path's end and the adsorbed complex (dispersion reference change)."], "states": {"about": "All of these are r²SCAN+rVV10's, unless a key names another method. An atom's number is its place in the cell, and a bonded neighbour is any atom within about 1.3 times the sum of the covalent radii, which at a saddle can be a mere contact. Energies count from the surface before the step, with any arriving gas far away. An imaginary wavenumber is from DFT's curvature along a direction that the optimiser's model gave, so its size is a lower limit. Stiff vibrations are the harmonic ones above 1300 cm⁻¹, of the atoms around the reacting bonds alone. Bader's charges are left out where their basins were doubtful, and on a slab with covalent bonds between like atoms, where their signs can mislead. Löwdin's are on another scale, and are too positive by the electrons that their orbitals miss, as their mean shows. A slab's gap and edges are those of the whole thin slab at its k-points, surface states and underside included, so they aren't the material's own. Those points omit Γ, so they can overstate even the slab's gap, and serve only to compare states. Where a molecule has no bound empty level, its LUMO is a state of its box. The dipole is the whole cell's, and is positive where its positive end is on top.", "in_order": [{"state": "the surface before the step", "is": "a minimum", "bonded_neighbours_Å": {"Si11": "Si12 2.34, Si23 2.39, Si27 2.39", "Si12": "Si24 2.33, Si28 2.33, Si11 2.34"}, "loewdin_charges_e": {"Si11": -0.12, "Si12": 0.24, "mean of all atoms": 0.04}, "gap_eV": {"r²SCAN+rVV10": 0.58, "HSE06-D3(BJ)": 0.96}, "band_edges_from_the_vacuum_eV": {"r²SCAN+rVV10": {"highest_filled": -5.34, "lowest_empty": -4.76}, "HSE06-D3(BJ)": {"highest_filled": -5.51, "lowest_empty": -4.55}}, "dipole_e_Å": -0.33}, {"state": "the arriving gas", "is": "a molecule of SnH₄", "lengths_Å": {"Sn145–H146": 1.7}, "stiff_vibrations_per_cm": [1944, 1950, 1950, 1950], "bonded_neighbours_Å": {"Sn145": "H146 1.70, H148 1.70, H149 1.71, H147 1.71", "H146": "Sn145 1.70"}, "loewdin_charges_e": {"Sn145": 0.6, "H146": -0.1, "mean of all atoms": 0.04}, "homo_lumo_gap_eV": {"r²SCAN+rVV10": 7.91, "HSE06-D3(BJ)": 8.1}}, {"state": "the adsorbed complex", "is": "a minimum off the path, the lowest that was found with the gas whole, which may lie at another site", "energy_eV": -0.74, "lengths_Å": {"Sn145–H146": 1.83, "H146–Si11": 1.71, "Sn145–Si11": 3.21}, "stiff_vibrations_per_cm": [1568, 1934, 1965, 1968], "bonded_neighbours_Å": {"Si11": "H146 1.71, Si23 2.36, Si27 2.36, Si12 2.42, Sn145 3.21", "Sn145": "H148 1.70, H149 1.70, H147 1.70, H146 1.83, Si11 3.21", "H146": "Si11 1.71, Sn145 1.83"}, "loewdin_charges_e": {"Si11": 0.2, "Sn145": 0.76, "H146": -0.09, "mean of all atoms": 0.04}, "gap_eV": {"r²SCAN+rVV10": 0.64, "HSE06-D3(BJ)": 1.01}, "dipole_e_Å": 0.09, "other_bonds_since_the_reactants": "Si11–H146 formed"}, {"state": "the path's start", "is": "a minimum", "energy_eV": -0.7, "lengths_Å": {"Sn145–Si11": 3.63, "H146–Si12": 1.68, "Sn145–H146": 1.85}, "stiff_vibrations_per_cm": [1585, 1928, 1987, 2008], "bonded_neighbours_Å": {"Si11": "Si27 2.39, Si23 2.39, Si12 2.42", "Si12": "H146 1.68, Si24 2.36, Si28 2.36, Si11 2.42, Sn145 3.17", "Sn145": "H147 1.69, H148 1.69, H149 1.71, H146 1.85, Si12 3.17", "H146": "Si12 1.68, Sn145 1.85"}, "loewdin_charges_e": {"Si11": -0.21, "Si12": 0.2, "Sn145": 0.77, "H146": -0.09, "mean of all atoms": 0.04}, "gap_eV": {"r²SCAN+rVV10": 0.62, "HSE06-D3(BJ)": 1.0}, "dipole_e_Å": 0.26, "other_bonds_since_the_reactants": "Si12–Sn145 formed"}, {"state": "the saddle", "is": "a saddle", "energy_eV": -0.69, "lengths_Å": {"Sn145–Si11": 3.31, "H146–Si12": 1.63, "Sn145–H146": 1.91}, "angles_deg": {"H146–Sn145–Si11": 70, "Sn145–H146–Si12": 122}, "imaginary_wavenumber_per_cm": 39, "stiff_vibrations_per_cm": [1590, 1897, 1964, 1995], "bonded_neighbours_Å": {"Si11": "Si27 2.38, Si23 2.39, Si12 2.42", "Si12": "H146 1.63, Si24 2.36, Si28 2.36, Si11 2.42, Sn145 3.10", "Sn145": "H148 1.69, H147 1.69, H149 1.72, H146 1.91, Si12 3.10", "H146": "Si12 1.63, Sn145 1.91"}, "loewdin_charges_e": {"Si11": -0.21, "Si12": 0.19, "Sn145": 0.76, "H146": -0.08, "mean of all atoms": 0.04}, "gap_eV": {"r²SCAN+rVV10": 0.62, "HSE06-D3(BJ)": 1.0}, "dipole_e_Å": 0.19}, {"state": "the path's end", "is": "a minimum", "energy_eV": -2.6, "lengths_Å": {"Sn145–Si11": 2.57, "H146–Si12": 1.49, "Sn145–H146": 4.31}, "stiff_vibrations_per_cm": [1864, 1917, 1929, 2161], "bonded_neighbours_Å": {"Si11": "Si27 2.36, Si23 2.36, Si12 2.41, Sn145 2.57", "Si12": "H146 1.49, Si24 2.36, Si28 2.37, Si11 2.41", "Sn145": "H147 1.71, H149 1.71, H148 1.72, Si11 2.57", "H146": "Si12 1.49"}, "loewdin_charges_e": {"Si11": -0.02, "Si12": 0.17, "Sn145": 0.5, "H146": -0.04, "mean of all atoms": 0.04}, "gap_eV": {"r²SCAN+rVV10": 0.64, "HSE06-D3(BJ)": 1.02}, "dipole_e_Å": -0.22}]}, "structures": {"about": "Positions in Å of the reacting groups and the atoms that hold them, with the vacuum along +z. The slab is periodic in its plane, so two bonded atoms may be printed a cell apart. The minima and saddles are r²SCAN+rVV10's.", "the path's start": "Si11 8.31 7.69 15.29; Si12 10.65 7.69 14.72; Si23 7.80 5.88 13.80; Si24 11.41 5.67 13.77; Si27 7.80 9.49 13.80; Si28 11.41 9.71 13.77; Sn145 10.84 7.68 17.88; H146 11.50 7.69 16.16; H147 9.99 9.13 18.08; H148 9.98 6.23 18.07; H149 12.37 7.67 18.64", "the saddle": "Si11 8.32 7.69 15.25; Si12 10.68 7.69 14.73; Si23 7.80 5.87 13.80; Si24 11.41 5.66 13.77; Si27 7.80 9.51 13.80; Si28 11.41 9.71 13.77; Sn145 10.40 7.67 17.82; H146 11.40 7.69 16.19; H147 9.59 9.14 18.07; H148 9.59 6.21 18.05; H149 11.92 7.66 18.63", "the path's end": "Si11 8.45 7.69 15.00; Si12 10.86 7.69 14.99; Si23 7.80 5.81 13.73; Si24 11.40 5.72 13.80; Si27 7.80 9.57 13.74; Si28 11.40 9.66 13.81; Sn145 7.12 7.61 17.20; H146 11.36 7.69 16.40; H147 7.49 8.90 18.26; H148 5.46 7.73 16.76; H149 7.36 6.12 18.00"}, "notes_on_the_results": {"doubts": ["One of the potential's lowest adsorbed complexes reacted as DFT relaxed it, by this step or another, so there may be a way with no barrier, or a deeper well before the saddle."]}, "run_times": ["relaxations with the learned potential PET-MAD and D3(BJ) (144 atoms): 34 s on 8 vCPUs (AMD EPYC).", "r²SCAN+rVV10 relaxation in our DFT code, with the learned potential PET-MAD choosing the steps, 7 runs (144 to 149 atoms): 44 to 214 s each on 16 vCPUs (AMD EPYC, Intel Xeon).", "r²SCAN+rVV10 single point in our DFT code, with a search for lower electronic states, 10 runs (144 to 149 atoms): 110 to 409 s each on 16 vCPUs (AMD EPYC, Intel Xeon).", "search for the step's paths with the learned potential PET-MAD and D3(BJ), 2 runs (149 to 163 atoms): 1,664 to 7,903 s each on 16 vCPUs (AMD EPYC, Intel Xeon).", "r²SCAN+rVV10 relaxation of a molecule in our DFT code, with the learned potential PET-MAD choosing the steps (5 atoms): 16 s on 8 vCPUs (AMD EPYC).", "r²SCAN+rVV10 single point of a molecule in our DFT code, with a search for lower electronic states (5 atoms): 17 s on 8 vCPUs (AMD EPYC).", "r²SCAN+rVV10 search for saddles and their ends in our DFT code, with the learned potential PET-MAD choosing the steps (149 atoms): 786 s on 16 vCPUs (Intel Xeon).", "rev-vdW-DF2 single point of a molecule in our DFT code, with a search for lower electronic states (5 atoms): 12 s on 8 vCPUs (AMD EPYC).", "RPBE single point of a molecule in our DFT code, with a search for lower electronic states (5 atoms): 8 s on 8 vCPUs (AMD EPYC).", "HSE06-D3(BJ) single point of a molecule in our DFT code, with a search for lower electronic states (5 atoms): 15 s on 8 vCPUs (AMD EPYC).", "rev-vdW-DF2 single point in our DFT code, with a search for lower electronic states (144 atoms): 54 s on 16 vCPUs (AMD EPYC).", "RPBE single point in our DFT code, with a search for lower electronic states (144 atoms): 43 s on 16 vCPUs (AMD EPYC).", "HSE06-D3(BJ) single point in our DFT code, with a search for lower electronic states (144 atoms): 22 s on one H200.", "rev-vdW-DF2 single points on 4 structures in our DFT code, with a search for lower electronic states (149 atoms): 381 s on 16 vCPUs (AMD EPYC).", "RPBE single points on 4 structures in our DFT code, with a search for lower electronic states (149 atoms): 395 s on 16 vCPUs (AMD EPYC).", "HSE06-D3(BJ) single points on 4 structures in our DFT code, with a search for lower electronic states (149 atoms): 85 s on one H100.", "r²SCAN+rVV10 force constants by finite differences in our DFT code, 5 runs (144 to 149 atoms): 332 to 1,776 s each on 16 vCPUs (AMD EPYC, Intel Xeon).", "r²SCAN+rVV10 force constants by finite differences in our DFT code (5 atoms): 55 s on 8 vCPUs (AMD EPYC)."]}